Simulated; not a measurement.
{"formula": "GeO2", "space_group": "P4_2/mnm", "property": "a dopant's or impurity's charge states, levels and formation energy", "of": {"defect": "Ru on Ge's site"}, "series": ["Guests on Ge's site in GeO2 (P4_2/mnm)", "Ru on Ge's site in different crystals"], "results": {"r²SCAN": {"method": {"name": "r²SCAN supercell at one k-point, searched from several starting structures in PBEsol, corrected for its size, and set against HSE06's band edges", "program": "VASP 6.6.1 for the supercells and the alignment of the band edges, and our DFT code for the host's permittivities, gap in HSE06 and competing phases, with our own scripts for the search, the relaxations and the size correction", "known_error": "As it's run here, against 33 measured levels of 4d and 5d metals on a site (21 in Si or Ge), this method was 0.18 eV off on average, or 14% of the gap (35% at worst), and mostly too high, where guessing mid-gap is 26% off. Any that it didn't find in the gap (5) count as at its edge. That passed our mark. The tests of the method as it's run here weren't blind: the calculation, and our rules for which values count, were refined after results on those cases had been seen, though nothing was fitted to them. Formation energies were checked only for 8 interstitial 3d metals in Si, and were 0.43 eV (16%) from measured ones on average, and mostly too low.", "formation_energies": "They are VASP's, all lowered by 0.19 eV, which is our DFT code's difference from it on single points at a charge of 0, each with its own elements. That is because VASP's PAW files here are lighter."}, "values": {"host_band_gap_in_HSE06_eV": 3.76, "stable_charges": [2, 1, 0, -1], "transition_levels": [{"charges": "+2/+1", "above_valence_band_eV": 0.4, "below_conduction_band_eV": 3.36}, {"charges": "+1/0", "above_valence_band_eV": 1.28, "below_conduction_band_eV": 2.47}, {"charges": "0/-1", "above_valence_band_eV": 3.24, "below_conduction_band_eV": 0.52}], "formation_energy_with_fermi_level_at_valence_band_top_eV": {"+2": -1.32, "+1": -0.92, "0": 0.36, "-1": 3.6}, "formation_energy_with_fermi_level_in_mid_gap_eV": 0.36, "growth_for_these_energies": {"favours_the_defect": "most", "chemical_potentials_from_elements_at_0_K_eV": {"Ru": 0.0, "Ge": -1.86}, "in_equilibrium_with": ["solid RuO₂ from the Materials Project"]}, "unpaired_electrons": {"+2": 0, "+1": null, "0": 2, "-1": 1}, "capture_of_a_carrier": {"charge_before": 1, "captures": "electron", "zero_phonon_line_eV": 2.47, "relaxation_energy_eV": 0.63, "mean_phonon_energy_meV": 81, "huang_rhys_factor": 7.8, "classical_barrier_to_nonradiative_capture_eV": 1.35, "emission_peak_if_radiative_eV": 1.84, "emission_width_at_300_K_eV": 0.56}, "further_charges_may_be_stable": true}, "bader_charges": {"method": "Bader's partition of r²SCAN's density in our DFT code, on VASP's structures and spins, in units of e. They are usually much smaller than formal charges.", "by_the_cell's_charge": {"+2": {"guest": 2.23, "atom_that_it_replaces": 2.61, "nearest_neighbours": [{"element": "O", "count": 6, "mean_charge": -1.06, "in_the_perfect_crystal": -1.3}]}, "+1": {"guest": 2.23, "atom_that_it_replaces": 2.61, "nearest_neighbours": [{"element": "O", "count": 6, "mean_charge": -1.15, "in_the_perfect_crystal": -1.3}]}, "0": {"guest": 1.95, "atom_that_it_replaces": 2.61, "nearest_neighbours": [{"element": "O", "count": 6, "mean_charge": -1.2, "in_the_perfect_crystal": -1.3}]}, "−1": {"guest": 1.63, "atom_that_it_replaces": 2.61, "nearest_neighbours": [{"element": "O", "count": 6, "mean_charge": -1.24, "in_the_perfect_crystal": -1.3}]}}}, "second_code": {"method": "Our DFT code repeated the stable states in r²SCAN as single points on VASP's structures and spins, with its own PAW files and its own energies of the elements. It then searched each for a lower electronic state, with the spin free and the atoms held. The structures, the band edges, any change in a larger supercell and any hydrogen-like estimate are taken from the first calculation, so those aren't checked.", "levels_above_valence_band": {"(+2/+1)": {"VASP_eV": 0.4, "dft_eV": 0.43, "difference_as_percent_of_the_gap": 0.9}, "(+1/0)": {"VASP_eV": 1.28, "dft_eV": 1.28, "difference_as_percent_of_the_gap": -0.1}, "(0/−1)": {"VASP_eV": 3.24, "dft_eV": 3.21, "difference_as_percent_of_the_gap": -0.8}}, "formation_energy_from_the_elements_in_mid_gap": {"VASP_eV": 2.41, "dft_eV": 2.22, "difference_as_percent": -8.0}, "search_by_charge": {"+2": "It found no state more than 0.05 eV lower.", "+1": "It found no state more than 0.05 eV lower.", "0": "It found no state more than 0.05 eV lower.", "−1": "It found no state more than 0.05 eV lower."}}}, "HSE06": {"method": {"name": "HSE06 supercell at one k-point, with the atoms relaxed from where r²SCAN left them after a search in PBEsol, and also from where the other hybrid did, and corrected for its size", "program": "Our DFT code, after the semilocal runs in VASP 6.6.1, with our own scripts for the search, the relaxations and the size correction", "known_error": "As it's run here, against 33 measured levels of 4d and 5d metals on a site (21 in Si or Ge), this method was 0.12 eV off on average, or 10% of the gap (32% at worst), and mostly too high, where guessing mid-gap is 26% off. Any that it didn't find in the gap (6) count as at its edge. That passed our mark. The tests of the method as it's run here weren't blind: the calculation, and our rules for which values count, were refined after results on those cases had been seen, though nothing was fitted to them."}, "values": {"host_band_gap_eV": 3.78, "stable_charges": [1, 0, -1], "transition_levels": [{"charges": "+1/0", "above_valence_band_eV": 0.91, "below_conduction_band_eV": 2.87}, {"charges": "0/-1", "above_valence_band_eV": 2.9, "below_conduction_band_eV": 0.87}], "capture_of_a_carrier": {"charge_before": 1, "captures": "electron", "zero_phonon_line_eV": 2.87, "relaxation_energy_eV": 0.72, "mean_phonon_energy_meV": 85, "huang_rhys_factor": 8.5, "classical_barrier_to_nonradiative_capture_eV": 1.6, "emission_peak_if_radiative_eV": 2.15, "emission_width_at_300_K_eV": 0.61}, "further_charges_may_be_stable": true}}, "DD-RSH-CAM": {"method": {"name": "DD-RSH-CAM supercell at one k-point, with the atoms relaxed from where r²SCAN left them after a search in PBEsol, and also from where the other hybrid did, and corrected for its size", "program": "Our DFT code, after the semilocal runs in VASP 6.6.1, with our own scripts for the search, the relaxations and the size correction", "known_error": "As it's run here, against 31 measured levels of 4d and 5d metals on a site (21 in Si or Ge), this method was 0.17 eV off on average, or 13% of the gap (32% at worst), and mostly too high, where guessing mid-gap is 25% off. Any that it didn't find in the gap (6) count as at its edge. That passed our mark. It gave no value for 2 more. The tests of the method as it's run here weren't blind: the calculation, and our rules for which values count, were refined after results on those cases had been seen, though nothing was fitted to them."}, "values": {"host_band_gap_eV": 5.19, "stable_charges": [2, 1, 0, -1], "transition_levels": [{"charges": "+2/+1", "above_valence_band_eV": 0.3, "below_conduction_band_eV": 4.89}, {"charges": "+1/0", "above_valence_band_eV": 1.71, "below_conduction_band_eV": 3.48}, {"charges": "0/-1", "above_valence_band_eV": 3.68, "below_conduction_band_eV": 1.52}], "capture_of_a_carrier": {"charge_before": 1, "captures": "electron", "zero_phonon_line_eV": 3.48, "relaxation_energy_eV": 0.8, "mean_phonon_energy_meV": 87, "huang_rhys_factor": 9.1, "classical_barrier_to_nonradiative_capture_eV": 2.27, "emission_peak_if_radiative_eV": 2.69, "emission_width_at_300_K_eV": 0.64}, "further_charges_may_be_stable": true}}}, "formation_energy_from_the_elements_in_mid_gap": {"about": "The guest comes from its element at 0 K, and any atom that it replaces returns to its own, so no compound limits their chemical potentials. The Fermi level is in the middle of HSE06's gap, and each method has its own lowest charge there. The elements have r²SCAN's structures and magnetic orders in each method, but for weak moments and moves worth under 0.05 eV, and any change that r²SCAN found in a larger supercell is added in each. Unless it's noted otherwise, the r²SCAN and rev-vdW-DF2 values are VASP's, shifted by our DFT code's difference from it on single points in r²SCAN. The HSE06 value comes from the same code and supercells as its levels, with no dispersion forces. The rev-vdW-DF2 value comes from single points in VASP on r²SCAN's structures and spins, at each charge within 0.5 eV of the lowest in r²SCAN. HSE06's and rev-vdW-DF2's formation energies haven't been checked against measurements. HSE06's value rests on elemental Ru, and a hybrid is poorly suited to a metal with partly filled d bands.", "r²SCAN": {"program": "VASP, shifted towards our DFT code", "charge": 0, "energy_eV": 2.22}, "HSE06": {"program": "our DFT code", "charge": 0, "energy_eV": 1.97, "by_charge_with_fermi_level_at_valence_band_top_eV": {"+1": 1.07, "0": 1.97, "−1": 4.88}}, "rev-vdW-DF2": {"program": "VASP, shifted towards our DFT code", "charge": 0, "energy_eV": 2.48}, "agreement": {"on_the_sign": "they agree", "spread_eV": 0.51, "spread_as_percent_of_the_mean_size": 23}}, "explaining_quantities": {"about": "These are for the first supercell, and the charges that came out stable, except those whose energy is only an estimate. Each functional relaxes from the last one's structure, and stops once it's predicted to gain under 8 meV more (16 in r²SCAN, after its first step), so distances may be a few hundredths of an Å off its own minimum, or still the last one's. One k-point can split bonds that should be equal, by as much as 6% for a soft centre in a narrow gap, and so a splitting of that size doesn't show a real distortion. A guest's move off its site may be false too. Orbitals are Kohn–Sham ones at the supercell's one k-point, which misses the band edges, and count from that functional's own valence-band top with no correction for the cell's charge, so they aren't transition levels. The nearest atoms needn't all be bonded.", "host_band_edges_on_r²SCAN's_structure_with_the_mean_potentials_aligned": {"r²SCAN": {"valence_band_top_eV": 0.0, "conduction_band_bottom_eV": 2.48}, "HSE06": {"valence_band_top_eV": -0.94, "conduction_band_bottom_eV": 2.82}}, "host_static_permittivity_in_r²SCAN_principal_values": [10.5, 14.3, 14.3], "r²SCAN": {"moments_and_shares": "within VASP's atomic spheres", "nearest_atoms_of_the_replaced_atom_Å": {"O": [1.9, 1.9]}, "by_charge": {"+2": {"nearest_atoms_Å": {"O": [1.91, 1.91, 1.91, 1.92]}, "guest_off_its_site_Å": 0.0, "largest_move_of_a_host_atom_Å": 0.07, "the_cell's_moment_μB": 0, "highest_filled_orbital": {"eV": -0.28, "percent_on_the_guest": 0}, "lowest_empty_orbital": {"eV": -0.07, "percent_on_the_guest": 52}}, "+1": {"is_settled": false, "nearest_atoms_Å": {"O": [1.93, 1.93, 1.93, 1.93, 1.94, 1.94]}, "guest_off_its_site_Å": 0.0, "largest_move_of_a_host_atom_Å": 0.06, "the_cell's_moment_μB": 3, "moment_on_the_guest_μB": 2.08, "highest_filled_orbital": {"eV": -0.22, "percent_on_the_guest": 0}, "lowest_empty_orbital": {"eV": 0.37, "percent_on_the_guest": 78}}, "0": {"nearest_atoms_Å": {"O": [1.95, 1.95, 1.97, 1.97, 1.97, 1.97]}, "guest_off_its_site_Å": 0.0, "largest_move_of_a_host_atom_Å": 0.09, "the_cell's_moment_μB": 2, "moment_on_the_guest_μB": 1.49, "highest_filled_orbital": {"eV": 0.64, "percent_on_the_guest": 82}, "lowest_empty_orbital": {"eV": 1.94, "percent_on_the_guest": 73}}, "-1": {"nearest_atoms_Å": {"O": [1.98, 1.98, 2.01, 2.01, 2.01, 2.01]}, "guest_off_its_site_Å": 0.0, "largest_move_of_a_host_atom_Å": 0.13, "the_cell's_moment_μB": 1, "moment_on_the_guest_μB": 0.84, "highest_filled_orbital": {"eV": 2.37, "percent_on_the_guest": 76}, "lowest_empty_orbital": {"eV": 3.38, "percent_on_the_guest": 82}}}}, "HSE06": {"moments_and_shares": "Hirshfeld's and Voronoi's, in our DFT code", "nearest_atoms_of_the_replaced_atom_Å": {"O": [1.91, 1.91]}, "by_charge": {"+1": {"nearest_atoms_Å": {"O": [1.91, 1.91, 1.91, 1.91, 1.94, 1.94]}, "guest_off_its_site_Å": 0.0, "largest_move_of_a_host_atom_Å": 0.05, "the_cell's_moment_μB": 3, "moment_on_the_guest_μB": 2.06, "highest_filled_orbital": {"eV": -0.21, "percent_on_the_guest": 0}, "lowest_empty_orbital": {"eV": 1.76, "percent_on_the_guest": 67}}, "0": {"nearest_atoms_Å": {"O": [1.94, 1.94, 1.95, 1.95, 1.95, 1.95]}, "guest_off_its_site_Å": 0.0, "largest_move_of_a_host_atom_Å": 0.08, "the_cell's_moment_μB": 2, "moment_on_the_guest_μB": 1.47, "highest_filled_orbital": {"eV": 0.41, "percent_on_the_guest": 67}, "lowest_empty_orbital": {"eV": 3.38, "percent_on_the_guest": 64}}, "-1": {"nearest_atoms_Å": {"O": [1.98, 1.98, 1.99, 2.0, 2.0, 2.0]}, "guest_off_its_site_Å": 0.0, "largest_move_of_a_host_atom_Å": 0.13, "the_cell's_moment_μB": 1, "moment_on_the_guest_μB": 0.82, "highest_filled_orbital": {"eV": 2.21, "percent_on_the_guest": 64}, "lowest_empty_orbital": {"eV": 4.96, "percent_on_the_guest": 1}}}}, "DD-RSH-CAM": {"moments_and_shares": "Hirshfeld's and Voronoi's, in our DFT code", "nearest_atoms_of_the_replaced_atom_Å": {"O": [1.87, 1.87, 1.87, 1.87, 1.92, 1.92]}, "by_charge": {"+2": {"nearest_atoms_Å": {"O": [1.86, 1.9, 1.9, 1.9, 1.9, 1.99]}, "guest_off_its_site_Å": 0.1, "largest_move_of_a_host_atom_Å": 0.15, "the_cell's_moment_μB": 2, "moment_on_the_guest_μB": 2.07, "highest_filled_orbital": {"eV": -0.26, "percent_on_the_guest": 0}, "lowest_empty_orbital": {"eV": 2.91, "percent_on_the_guest": 5}}, "+1": {"nearest_atoms_Å": {"O": [1.9, 1.9, 1.9, 1.9, 1.93, 1.93]}, "guest_off_its_site_Å": 0.0, "largest_move_of_a_host_atom_Å": 0.05, "the_cell's_moment_μB": 3, "moment_on_the_guest_μB": 2.21, "highest_filled_orbital": {"eV": -0.2, "percent_on_the_guest": 0}, "lowest_empty_orbital": {"eV": 3.47, "percent_on_the_guest": 68}}, "0": {"nearest_atoms_Å": {"O": [1.95, 1.95, 1.95, 1.95, 1.95, 1.95]}, "guest_off_its_site_Å": 0.0, "largest_move_of_a_host_atom_Å": 0.08, "the_cell's_moment_μB": 2, "moment_on_the_guest_μB": 1.56, "highest_filled_orbital": {"eV": 0.29, "percent_on_the_guest": 65}, "lowest_empty_orbital": {"eV": 5.07, "percent_on_the_guest": 66}}, "-1": {"nearest_atoms_Å": {"O": [1.99, 1.99, 2.0, 2.0, 2.0, 2.0]}, "guest_off_its_site_Å": 0.0, "largest_move_of_a_host_atom_Å": 0.13, "the_cell's_moment_μB": 1, "moment_on_the_guest_μB": 0.85, "highest_filled_orbital": {"eV": 2.08, "percent_on_the_guest": 63}, "lowest_empty_orbital": {"eV": 6.49, "percent_on_the_guest": 1}}}}}, "structure": {"host": {"relaxed_in": "r²SCAN", "relaxed_by": "our DFT code", "cell": {"a": 4.412, "c": 2.87}, "sites": [["Ge", "2a", 0, 0, 0], ["O", "4f", 0.3061, 0.3061, 0]], "starting_structure": "a measured one from the Crystallography Open Database"}, "defect_in_r²SCAN": {"supercell_vectors_Å": [[0.0, 8.823, -5.74], [8.823, 0.0, -5.74], [-8.823, 0.0, -5.74]], "the_16_nearest_atoms_from_the_guest_by_charge_Å": {"+2": [["O", 1.32, 1.33, 0.0], ["O", -1.33, -1.33, 0.0], ["O", 0.86, -0.86, -1.48], ["O", 0.86, -0.86, 1.48], ["O", -0.86, 0.86, -1.48], ["O", -0.86, 0.86, 1.48], ["Ge", 0.0, 0.0, -2.94], ["Ge", 0.0, 0.0, 2.94], ["O", 3.04, -1.34, 0.0], ["O", 1.34, -3.04, 0.0], ["O", -3.05, 1.34, 0.0], ["O", -1.34, 3.05, 0.0], ["O", 1.34, 1.35, -2.86], ["O", -1.35, -1.34, -2.86], ["O", 1.34, 1.34, 2.87], ["O", -1.35, -1.34, 2.87]], "+1, not settled": [["O", 0.87, -0.87, -1.48], ["O", -0.87, 0.87, -1.48], ["O", 0.87, -0.87, 1.48], ["O", -0.87, 0.87, 1.48], ["O", -1.38, -1.37, 0.0], ["O", 1.38, 1.38, 0.0], ["Ge", 0.0, 0.0, -2.93], ["Ge", 0.0, 0.0, 2.93], ["O", 1.34, -3.05, 0.0], ["O", -3.05, 1.35, 0.0], ["O", 3.05, -1.34, 0.0], ["O", -1.34, 3.05, 0.0], ["O", 1.34, 1.34, -2.87], ["O", -1.34, -1.34, -2.87], ["O", 1.34, 1.34, 2.87], ["O", -1.34, -1.34, 2.87]], "0": [["O", 1.38, 1.38, 0.0], ["O", -1.38, -1.38, 0.0], ["O", 0.88, -0.88, 1.52], ["O", -0.88, 0.88, 1.52], ["O", 0.88, -0.88, -1.53], ["O", -0.88, 0.88, -1.53], ["Ge", 0.0, 0.0, 2.91], ["Ge", 0.0, 0.0, -2.91], ["O", -3.05, 1.34, 0.0], ["O", 3.05, -1.34, 0.0], ["O", -1.34, 3.05, 0.0], ["O", 1.34, -3.05, 0.0], ["Ge", -2.21, 2.21, 1.44], ["Ge", -2.21, 2.21, -1.44], ["Ge", 2.21, -2.21, 1.44], ["Ge", 2.21, -2.21, -1.44]], "-1": [["O", 1.4, 1.4, 0.0], ["O", -1.4, -1.4, 0.0], ["O", -0.89, 0.9, 1.56], ["O", 0.9, -0.9, 1.56], ["O", 0.9, -0.9, -1.56], ["O", -0.9, 0.89, -1.56], ["Ge", 0.0, 0.0, 2.89], ["Ge", 0.0, 0.0, -2.89], ["O", -3.06, 1.35, 0.0], ["O", -1.35, 3.06, 0.0], ["O", 3.06, -1.35, 0.0], ["O", 1.35, -3.06, 0.0], ["Ge", -2.2, 2.2, 1.45], ["Ge", -2.2, 2.2, -1.45], ["Ge", 2.2, -2.2, 1.45], ["Ge", 2.2, -2.2, -1.45]]}}}, "notes": {"on all the methods": ["Charges from +2 to −2 were calculated, in a supercell of 96 atoms whose images lie 10.5 Å apart. There, at one mean-value k-point, away from Γ, VASP relaxed 45 defect structures with PBEsol, and then, with r²SCAN, the best at each charge that the defect held. A relaxation stops, often at its first step in the second functional, once it is predicted to gain under 4 meV more in the first or 8 meV in the second (16 after its first step), and that gain is counted. One that runs out of steps may have up to 50 meV left. The size correction (after Kumagai and Oba) uses a static permittivity of 10.5 to 14.3 by axis. Of the structures in PBEsol, 16 began from random distortions, at charges of +2, +1, 0 and −1. Where PBEsol left other forms near the best there, the lowest few were relaxed in r²SCAN too. That stage found no clearly lower state that is counted.", "With r²SCAN, VASP also ran the states that are stable or nearly so in a larger supercell, of 234 atoms whose images lie 13.5 Å apart, but not every run there finished and came to rest. So they all keep the first cell's energies.", "The search was cut short on the side of more negative charges, so one that isn't counted may be stable near the conduction band.", "Only the nearest neighbours are listed, so longer bonds may be left out.", "Every value leaves out spin–orbit coupling, which in r²SCAN hardly changes the host's gap.", "The host was relaxed with its symmetry kept. On a coarser k-mesh that both codes took, VASP's gap with the supercell's PAW files differs from our DFT code's in HSE06 by −0.042 eV (−1.1%), and in DD-RSH-CAM by −0.134 eV (−2.6%). The conduction-band bottom is set by our DFT code's gap, so depths below it from VASP's cells would change by as much against VASP's own.", "DD-RSH-CAM's share of exact exchange comes from the electronic permittivity in r²SCAN, and wasn't made self-consistent. Fitted to the screening in the random-phase approximation on r²SCAN's bands, its inverse range is 1.53 Å⁻¹.", "The search can still miss a lower structure. In 91 settled defects of a random sample, twelve further random starting structures at each charge that they held lowered the least energy at some Fermi level by over 0.1 eV in 11, in r²SCAN's first supercell. The median of those falls was 0.4 eV (17% of the gap), and the largest 1.9 eV. Counting unstable charges too, 27 of 424 states fell by over 0.1 eV. This record's values include no such further random structures.", "To scale any error here, 0.1 eV is 2.7% of this crystal's gap in HSE06. The tests and other runs of ours that the methods' notes cite mostly used earlier builds of the programs."], "on r²SCAN": ["Aligned by the mean electrostatic potential, HSE06's valence-band top lies 0.94 eV below r²SCAN's, and its conduction-band bottom 0.34 eV above r²SCAN's, whose gap is 2.48 eV with the supercell's settings. Unless it is said below, a deep level stays put while those edges move, so its depth changes by that edge's shift.", "At a charge of +1 the defect can capture an electron from the conduction-band bottom, which frees 2.47 eV. The atoms then move, by 0.8 amu^½ Å in mass-weighted distance, and give 0.63 eV to phonons, so the emission peaks at 1.84 eV. Of that relaxation, 0.34 eV is the correction for the cell's size, mostly for the ions' polarisation beyond it. The motion and its forces are only those within the cell. By the forces that set off that motion, the phonons' mean energy is 81 meV, and so the Huang–Rhys factor is 7.8. That makes the band 0.53 eV wide at half its height in the cold, and 0.56 eV at 300 K. The two states' parabolas cross 1.3 eV up, which is the classical barrier to capture without light. Any error in HSE06's gap passes into these energies. Stiff modes rule the phonons' mean energy, so the Huang–Rhys factor is a lower bound. This isn't the light of a transition within Ru's own d or f shells, which wasn't calculated. In our tests of an earlier version of this method in GaN, emission peaks were 0.15 to 0.9 eV too low, or 4 to 26% of its gap.", "Where Ru has a partly filled d or f shell, its levels are less sure, since r²SCAN misplaces such a shell. The spin isn't settled, since with one unpaired electron the charge of +1 lies only about 0.04 eV higher than with three.", "With the Fermi level at the valence-band top, the formation energy is 8.56 eV at a charge of −2. By these runs that charge is never stable, and in a larger cell the defect may not keep it.", "O₂ is taken as no richer than at 1000 K and 1 bar, and all else is at 0 K. With the Fermi level less than 0.92 eV above the valence-band top, or less than 0.16 eV below the conduction-band bottom, its energy is below zero, so it would form until it had pushed the Fermi level back.", "The level (+2/+1) lies inside r²SCAN's own valence band, and would leave the gap if it moved with that edge to HSE06's. HSE06 often makes so wide a gap too narrow, by a few tenths of an eV or, in the widest, by over 2 eV, so levels may lie further from one edge or both than is given, and one just inside the true gap may be missed. The edges' error also passes into the formation energies of charged states, and of those with a shallow or localised carrier.", "The chemical potentials rest on energies at 0 K in r²SCAN, by our DFT code, of the elements, the host and any competing phases, each relaxed within its symmetry and searched for lower magnetic states in small cells. Those phases were picked from lists of known and predicted crystals by earlier calculations and learned potentials' estimates, so one may have been missed. Unmeasured cells that seem to be only the host with a little of the guest weren't counted.", "The formation energy depends only on the difference between the two chemical potentials, and other pairs may give the same."], "on HSE06": ["Our DFT code then relaxed the perfect cell and seven of the defect's structures in HSE06, on the same lattice. The perfect cell's atoms moved by up to 0.01 Å, which gained 0.04 eV, and the defect's structures were given the same moves beforehand. The valence-band top and the gap of 3.78 eV are HSE06's by our DFT code for the crystal's own cell, whose atoms were relaxed likewise, but on a k-mesh and with its symmetry kept. That widened the gap by 0.02 eV.", "At each structure's end our DFT code searched for a lower electronic state, with the net spin free. The atoms were held in that search, so it can miss a state that is lower only once they have moved. For the states that count it found none more than 0.03 eV lower.", "At a charge of +2 the defect was also relaxed from the structure and spin that it has in DD-RSH-CAM, which gave no clearly lower state that it holds tightly.", "As the Fermi level rises through the gap, the defect's charge goes from +1 to 0, then −1. (+1/0) lies 0.91 eV above the valence-band top and 2.87 eV below the conduction-band bottom. (0/−1) lies 2.90 eV above the valence-band top and 0.87 eV below the conduction-band bottom.", "Counting from the valence-band top, the study from r²SCAN's energies, in HSE06's gap of 3.76 eV on r²SCAN's structure, has (+2/+1) at 0.40 eV; (+1/0) at 1.28 eV; (0/−1) at 3.24 eV.", "At a charge of −1, with one unpaired electron and 82% of the atoms' spin on one Ru, it has 6 O at 1.99 Å, where Ge had 6 O at 1.87 to 1.92 Å. At a charge of 0, with two unpaired electrons and 73% of the atoms' spin on one Ru, it has 6 O at 1.95 Å, where Ge had 6 O at 1.87 to 1.92 Å. At a charge of +1, with three unpaired electrons and 69% of the atoms' spin on one Ru, it has 6 O at 1.91 to 1.94 Å, where Ge had 6 O at 1.87 to 1.92 Å.", "The defect's own relaxation in HSE06 gained 0.07 eV at +2, 0.03 eV at +1, 0.02 eV at 0, 0.01 eV at −1 and 0.07 eV at −2.", "At a charge of +1 the defect can capture an electron from the conduction-band bottom, which frees 2.87 eV. The atoms then move, by 0.9 amu^½ Å in mass-weighted distance, and give 0.72 eV to phonons, so the emission peaks at 2.15 eV. Of that relaxation, 0.35 eV is the correction for the cell's size, mostly for the ions' polarisation beyond it. The motion and its forces are only those within the cell. By the forces that set off that motion, the phonons' mean energy is 85 meV, and so the Huang–Rhys factor is 8.5. That makes the band 0.58 eV wide at half its height in the cold, and 0.61 eV at 300 K. The two states' parabolas cross 1.6 eV up, which is the classical barrier to capture without light. Any error in HSE06's gap passes into these energies. Stiff modes rule the phonons' mean energy, so the Huang–Rhys factor is a lower bound. This isn't the light of a transition within Ru's own d or f shells, which wasn't calculated. This hybrid's light, as it's calculated here, wasn't checked against measurement.", "Where Ru has a partly filled d or f shell, its levels are less sure, since its starting structures and spins come from semilocal functionals, and a hybrid too can misplace such a shell.", "HSE06 often makes so wide a gap too narrow, by a few tenths of an eV or, in the widest, by over 2 eV, so levels may lie further from one edge or both than is given, and one just inside the true gap may be missed."], "on DD-RSH-CAM": ["Our DFT code then relaxed the perfect cell and seven of the defect's structures in DD-RSH-CAM, on the same lattice. The perfect cell's atoms moved by up to 0.01 Å, which gained 0.12 eV, and the defect's structures were given the same moves beforehand. The valence-band top and the gap of 5.19 eV are DD-RSH-CAM's by our DFT code for the crystal's own cell, whose atoms were relaxed likewise, but on a k-mesh and with its symmetry kept. That widened the gap by 0.04 eV. DD-RSH-CAM's share of exact exchange falls from 100% at short range to 25% at long range, which is the inverse of the crystal's electronic permittivity, and is half way between at 0.3 Å.", "At each structure's end our DFT code searched for a lower electronic state, with the net spin free. The atoms were held in that search, so it can miss a state that is lower only once they have moved. At a charge of +2 the state that counts is that search's, with two unpaired electrons, and lies 0.52 eV below the state with no net spin from which the search began, which is part of its gain on relaxing.", "At a charge of +2 the defect was also relaxed from the structure and spin that it has in HSE06, which gave no clearly lower state that it holds tightly.", "As the Fermi level rises through the gap, the defect's charge goes from +2 to +1, then 0, then −1. (+2/+1) lies 0.30 eV above the valence-band top and 4.89 eV below the conduction-band bottom. (+1/0) lies 1.71 eV above the valence-band top and 3.48 eV below the conduction-band bottom. (0/−1) lies 3.68 eV above the valence-band top and 1.52 eV below the conduction-band bottom.", "Counting from the valence-band top, the study from r²SCAN's energies, in HSE06's gap of 3.8 eV, has (+2/+1) at 0.40 eV; (+1/0) at 1.28 eV; (0/−1) at 3.24 eV. That puts (+2/+1) 3.36 eV, (+1/0) 2.47 eV and (0/−1) 0.52 eV below HSE06's conduction-band bottom.", "At a charge of −1, with one unpaired electron and 85% of the atoms' spin on one Ru, it has 6 O at 2.00 Å, where Ge had 6 O at 1.87 to 1.92 Å. At a charge of 0, with two unpaired electrons and 78% of the atoms' spin on one Ru, it has 6 O at 1.95 Å, where Ge had 6 O at 1.87 to 1.92 Å. At a charge of +1, with three unpaired electrons and 73% of the atoms' spin on one Ru, it has 6 O at 1.90 to 1.93 Å, where Ge had 6 O at 1.87 to 1.92 Å. At a charge of +2, with two unpaired electrons and 54% of the atoms' spin on one Ru, it has 6 O at 1.86 to 1.99 Å, where Ge had 6 O at 1.87 to 1.92 Å.", "The defect's own relaxation in DD-RSH-CAM gained 0.66 eV at +2, 0.04 eV at +1, 0.02 eV at 0, 0.02 eV at −1 and 0.12 eV at −2.", "At a charge of +1 the defect can capture an electron from the conduction-band bottom, which frees 3.48 eV. The atoms then move, by 1.0 amu^½ Å in mass-weighted distance, and give 0.80 eV to phonons, so the emission peaks at 2.69 eV. Of that relaxation, 0.36 eV is the correction for the cell's size, mostly for the ions' polarisation beyond it. The motion and its forces are only those within the cell. By the forces that set off that motion, the phonons' mean energy is 87 meV, and so the Huang–Rhys factor is 9.1. That makes the band 0.62 eV wide at half its height in the cold, and 0.64 eV at 300 K. The two states' parabolas cross 2.3 eV up, which is the classical barrier to capture without light. Any error in DD-RSH-CAM's gap passes into these energies. Stiff modes rule the phonons' mean energy, so the Huang–Rhys factor is a lower bound. This isn't the light of a transition within Ru's own d or f shells, which wasn't calculated. This hybrid's light, as it's calculated here, wasn't checked against measurement.", "Where Ru has a partly filled d or f shell, its levels are less sure, since its starting structures and spins come from semilocal functionals, and a hybrid too can misplace such a shell. That near the valence-band top, and at so high a charge, (+2/+1) may not lie in the gap at all, given the error of the correction for the cell's size.", "In our tests on oxides of Zn, Cd or main-group metals, DD-RSH-CAM's gap was usually wider than the measured one, in nine of them by 0.7 eV on average. So this gap may be too wide, and levels may lie nearer one edge or both than is given.", "The search can miss holes that are trapped on separate anions, and the hybrid was given a further start for them only where its notes say so, on one choice of atoms. So a state with several holes may lie lower than any here, by some tenths of an eV or more, which would move or add levels on the valence band's side."]}, "run_times": ["HSE06 single point, with a search for lower states, in our DFT code, 2 runs (96 atoms): 311 to 617 s each on 8 vCPUs (AMD EPYC).", "HSE06 relaxation, with a search for lower states, in our DFT code, 8 runs (96 atoms): 208 to 4,961 s each on 8 vCPUs (AMD EPYC, Intel Xeon).", "HSE06 band edges of the host in our DFT code (6 atoms): 5 s on 16 vCPUs (AMD EPYC).", "HSE06 relaxation of the host's own cell in our DFT code (6 atoms): 18 s on 8 vCPUs (AMD EPYC).", "HSE06 band edges of the host in our DFT code (6 atoms): 11 s on 8 vCPUs (AMD EPYC).", "DD-RSH-CAM single point, with a search for lower states, in our DFT code, 2 runs (96 atoms): 430 to 1,114 s each on 8 vCPUs (AMD EPYC).", "DD-RSH-CAM relaxation, with a search for lower states, in our DFT code, 8 runs (96 atoms): 293 to 12,345 s each on 8 vCPUs (AMD EPYC, Intel Xeon).", "DD-RSH-CAM band edges of the host in our DFT code (6 atoms): 8 s on 16 vCPUs (AMD EPYC).", "DD-RSH-CAM relaxation of the host's own cell in our DFT code (6 atoms): 23 s on 8 vCPUs (AMD EPYC).", "DD-RSH-CAM band edges of the host in our DFT code (6 atoms): 26 s on 8 vCPUs (AMD EPYC).", "HSE06 single point of a reference in our DFT code, 2 runs (2 atoms): 20 to 45 s each on 8 vCPUs (AMD EPYC).", "r²SCAN single point, with a search for lower states, in our DFT code, 5 runs (96 atoms): 49 to 272 s each on 8 vCPUs (AMD EPYC, Intel Xeon).", "r²SCAN single point of a reference in our DFT code, 2 runs (2 atoms): 4 to 10 s each on 8 vCPUs (AMD EPYC)."]}